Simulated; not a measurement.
{"formula": "EuPt2Si2", "space_group": "P4/nmm", "property": "magnetic ground state among collinear orders", "method": {"name": "r²SCAN", "program": "dft", "known_error": "On compounds whose moments are Eu's in our tests, it told rightly whether a magnet has a net moment or is an antiferromagnet in 40 of 65, gave a net moment to 25 of the 51 antiferromagnets, and gave moments to all 6 that have no magnetic order. Its competing phases and elements may have used one too. Put on one zero, their energies agreed within 0.13 meV per atom in nine of ten, but about one magnetic run in fifty ended in another state."}, "notes": ["The moments are spins alone, and a site's is that within a sphere whose radius is about 0.4 of its atom's shortest bond.", "The values with spin–orbit coupling rest on a further run, with no atom moved and the spins started along c. All the others leave it out.", "r²SCAN puts Eu's filled 4f levels too high, which narrows the gap of a compound of divalent Eu or closes it, and its volume can be 5% too small. It also binds trivalent Eu too weakly, by about 0.6 eV for each Eu atom beyond its usual error, in our test against measurement.", "r²SCAN can choose the wrong magnetic order in a metal."], "caution": "Some of these results are doubtful; see the notes after them.", "values": {"magnetic_order": "antiferromagnetic", "kind_of_order_is_decided_in_this_method": true, "net_moment_μB_per_formula_unit": 0.0, "site_moments_μB": {"Eu": [6.7, -6.7]}, "with_spin_orbit": {"sizes_of_spin_moments_μB": {"Eu": 6.66}}, "without_it_on_the_same_k_points": {"sizes_of_spin_moments_μB": {"Eu": 6.71}}, "list_of_orders": [{"order": "the ground state's order (spins opposed in all of the Eu–Eu pairs at 4.25 Å, half at 5.68 Å and half at 5.87 Å)", "energy_meV_per_magnetic_atom": -11.7}, {"order": "spins opposed in half of the Eu–Eu pairs at 4.25 Å, half at 5.68 Å and half at 5.87 Å", "energy_meV_per_magnetic_atom": -5.2}, {"order": "spins opposed in none of the Eu–Eu pairs at 4.25 Å, all at 5.68 Å and all at 5.87 Å", "energy_meV_per_magnetic_atom": -2.3}, {"order": "spins opposed in none of the Eu–Eu pairs at 4.25 Å, all at 5.68 Å and none at 5.87 Å", "energy_meV_per_magnetic_atom": -0.5}, {"order": "parallel spins", "energy_meV_per_magnetic_atom": 0}]}, "structure": {"origin_choice": 2, "cell": {"a": 4.241, "c": 9.887}, "sites": [["Eu", "2c", 0.25, 0.25, 0.2556], ["Pt", "2a", 0.75, 0.25, 0], ["Pt", "2c", 0.25, 0.25, 0.6232], ["Si", "2b", 0.75, 0.25, 0.5], ["Si", "2c", 0.25, 0.25, 0.8695]], "relaxed_in": "r²SCAN", "starting_structure": "a calculated one from the Open Quantum Materials Database"}, "ground_state": {"method": "r²SCAN", "program": "dft", "energy_above_hull_meV_per_atom": 0}, "notes_on_the_results": {"notes": ["By their coarse meshes of k-points, the list's energies can be several meV off.", "Spins are opposed in all of the Eu–Eu pairs at 4.24 Å and in half at 5.69 Å. The spins form alternating (110) layers, 3.0 Å apart.", "This is the lowest state found from six collinear starts. The list's distances and energies, per Eu, are from rougher runs with fewer k-points, on the structure relaxed from parallel spins. With the two compared states relaxed and with the full k-points, this state lies 9.8 meV per Eu below parallel spins. The list leaves out further states, from +4.1 up.", "Spin–orbit coupling takes the ground state's density of states at the Fermi level from 0.68 to 0.96 per eV per atom. So large a change may come from a sharp peak, and is then unreliable."]}}